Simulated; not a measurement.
{"material": "amorphous SiO₂/largely crystalline HfO₂ with an oxide layer of 50% Nd and 50% Sc", "family": "dipole layers between amorphous silica and largely crystalline hafnia", "design": {"dopant": "Sc", "codopant": "Nd", "share": 50}, "added_cations_1e14_per_cm2": {"Nd": 3.63, "Sc": 3.63}, "method": "Learned potentials made this structure. NEP89 quenched the two films, and PET-MAD relaxed them, and then, with every mass set to 25 u, melted the middle of the stack at 5000 K, held it at 3200 K for 4.5 ps, cooled it to 1400 K in 9 ps and then to 100 K, and relaxed it. r²SCAN in our DFT code at 500 eV (PAW, Γ point, dipole correction) then relaxed it for up to 12 steps, towards 0.12 eV/Å. Atoms tagged 0 stayed where the potentials put them, and those tagged 2 moved as one body. The undoped stacks' and crystalline oxides' values were calculated beforehand in our DFT code, with the same PAW files. A threshold shift is the vacuum step of a blank, which is the same stack with a layer of HfO₂, less this stack's. The learned potential is poor for open 4f shells, so it melted La in place of Nd, and only the DFT relaxation tells the two apart. There Nd is trivalent, with its 4f electrons held in the core, so their levels are left out of the gap.", "check_against_measurements": "This method missed its check: for six elements, differences between mean shifts were 0.32 V off, where 0.25 was allowed and predicting no change gives 0.44. That supports a large change's direction, and not its size. The other quantities are unchecked. No measured shift was compared for Nd. Measured with Sc alone, in other stacks: −0.05 V for a whole film of its oxide, with fixed charge taken out (Adachi et al., ECS Transactions 11(4), 157, 2007).", "limits": "There is no silicon channel, gate metal or fixed charge, and the layer was put at the interface by hand. The potentials have no explicit long-range electrostatics. PET-MAD's energies favour large dipoles more than r²SCAN's do, so it probably exaggerates differences between layers. The slab's free faces can set its gap. The melt's height is fixed by an assumed volume for each oxide, which the added thickness mostly repeats.", "note": "This is one small glass. Its step scatters from glass to glass by 0.6 to 1.2 V, depending on the layer, so only the mean of many is a prediction. A state's shares are as our DFT code divides it among the atoms, and another division would give other shares.", "caution": "Some of these results are doubtful; see the notes after them.", "zero_of_the_shifts": "The blank only adds HfO₂ to HfO₂, which should shift nothing, yet its vacuum step lies 0.26 ± 0.05 V from that of the stack with no layer, for an unknown cause. So the zero of these shifts is unsure by about that much, and those from the blank were mostly more negative than the measured ones.", "threshold_shift_of_all_cells_V": {"mean": -0.433, "standard_error": 0.063, "cells": 128, "mean_from_the_stack_with_no_layer": -0.168}, "r2SCAN": {"vacuum_step_hafnia_less_silica_eV": -0.238, "slab_gap_eV": 3.333, "highest_filled_state_shares": {"O": 0.94, "Si": 0.0, "Hf": 0.05, "Sc": 0.0, "Nd": 0.0}, "lowest_empty_state_shares": {"O": 0.52, "Si": 0.47, "Hf": 0.0, "Sc": 0.0, "Nd": 0.0}, "threshold_shift_V": -1.406, "largest_force_left_eV_per_angstrom": 0.084, "dopants": {"Nd": {"effective_coordination_number": 5.99, "oxygen_bond_angstrom": 2.412, "share_of_its_oxygens_on_Si": 0.48, "share_of_its_oxygens_on_Hf": 0.57}, "Sc": {"effective_coordination_number": 4.8, "oxygen_bond_angstrom": 2.075, "share_of_its_oxygens_on_Si": 0.35, "share_of_its_oxygens_on_Hf": 0.65}}, "Si_O_Si_bridges": 41, "oxygens_on_one_Si": 13, "O_O_bonds": 0}, "structure_from_the_learned_potentials": {"cell_angstrom": [10.5, 10.5, 29.0], "elements": "O Si Si O O Si Si O O Si O O Si O O O O O Si O O O O O O O O O Si O O Si O O O Si Si O O O Si O O O Si O O Si O O Si Si Si O Si O O O O Si O O Si Si Si O Si Si O O O O O O Hf O Hf Hf O O O O Hf Hf O Hf O O O O O O Hf Hf O O Hf Hf O O Hf O O Hf Hf O O O O Hf Hf O O Hf O O Hf O O O O O Hf O O Hf O Hf O Hf O O O O Hf O O O Hf O O O O Hf O O Sc O O Nd Sc O O O O Nd O O Nd Sc O Nd O Sc", "tags": "01110100000101101000111101010101000000001111011110100011100101011101100111221122212122111222121122112212222111121121112212121211122222121122112111111111111111111111", "positions_angstrom": [[0.079, 10.281, 7.83], [4.531, 4.556, 14.099], [7.531, 5.716, 11.115], [1.047, 3.691, 9.978], [1.404, 2.57, 7.627], [6.888, 3.056, 9.27], [5.028, 10.358, 7.195], [2.867, 2.865, 5.516], [10.083, 4.404, 7.85], [9.795, 4.608, 6.239], [2.537, 8.238, 8.599], [9.278, 1.092, 12.887], [1.362, 2.436, 6.005], [0.927, 10.161, 12.537], [4.039, 1.137, 10.718], [9.0, 10.304, 5.671], [8.524, 6.857, 10.432], [5.268, 10.115, 8.774], [1.043, 3.939, 8.426], [8.203, 4.44, 5.887], [8.468, 9.212, 9.202], [6.02, 6.291, 11.084], [9.568, 3.433, 11.631], [9.011, 9.236, 11.782], [4.459, 1.349, 6.891], [7.571, 2.996, 13.506], [0.972, 0.906, 5.615], [5.599, 0.718, 13.515], [0.024, 10.211, 6.193], [1.443, 6.467, 10.288], [4.045, 9.175, 6.662], [5.331, 0.378, 10.246], [6.815, 3.069, 7.671], [0.403, 8.743, 5.672], [2.076, 5.134, 8.032], [9.358, 0.05, 8.883], [3.682, 5.298, 8.253], [0.218, 3.483, 5.478], [10.279, 6.094, 5.789], [7.656, 1.917, 5.552], [4.573, 5.589, 11.295], [1.24, 7.39, 12.938], [4.626, 4.383, 12.378], [1.383, 2.354, 12.243], [0.621, 7.326, 6.412], [4.121, 5.13, 9.798], [1.556, 3.519, 15.982], [5.383, 9.695, 13.012], [5.85, 9.797, 11.371], [2.228, 7.192, 6.201], [9.121, 8.35, 10.385], [4.264, 2.882, 6.362], [7.805, 0.562, 6.416], [8.265, 0.832, 7.962], [9.071, 2.717, 13.024], [6.461, 1.732, 9.989], [7.373, 4.342, 10.058], [6.435, 10.212, 6.412], [4.238, 3.925, 7.62], [1.86, 6.398, 11.868], [4.31, 6.599, 7.5], [0.228, 8.586, 10.19], [3.308, 7.849, 7.21], [0.7, 3.576, 11.541], [1.172, 7.67, 9.256], [9.879, 0.686, 10.292], [7.058, 3.302, 6.1], [10.056, 0.1, 11.856], [3.465, 6.627, 11.822], [5.545, 3.432, 5.483], [0.199, 7.421, 7.996], [5.924, 5.215, 14.607], [5.134, 10.311, 16.301], [9.502, 5.433, 17.81], [4.096, 3.675, 21.996], [0.214, 3.678, 23.471], [8.43, 10.499, 18.035], [2.99, 7.163, 17.303], [5.512, 5.43, 21.513], [2.982, 5.424, 21.708], [2.656, 0.173, 23.519], [3.184, 9.087, 18.258], [6.76, 1.924, 23.097], [0.227, 5.473, 19.407], [8.233, 5.425, 21.708], [6.761, 8.923, 23.097], [3.647, 5.229, 17.728], [1.563, 0.072, 19.792], [0.04, 8.628, 15.013], [7.905, 7.173, 23.52], [5.465, 3.678, 23.468], [5.509, 1.928, 21.511], [2.766, 3.392, 17.532], [1.511, 8.922, 23.098], [6.571, 4.085, 18.942], [1.459, 3.685, 19.032], [1.511, 5.424, 23.099], [4.098, 7.175, 21.998], [2.162, 0.432, 15.011], [9.753, 7.205, 19.952], [1.511, 1.924, 23.096], [0.215, 0.177, 23.47], [3.146, 5.321, 14.427], [9.348, 3.675, 21.996], [9.347, 7.176, 21.997], [0.214, 7.179, 23.472], [0.26, 1.928, 21.513], [9.525, 3.731, 19.882], [9.526, 0.144, 19.827], [1.844, 9.018, 14.052], [8.332, 3.564, 18.166], [2.983, 8.924, 21.708], [9.728, 1.916, 17.871], [9.962, 7.222, 16.538], [7.906, 0.173, 23.519], [10.034, 9.009, 17.759], [3.219, 10.49, 16.753], [7.843, 3.566, 16.254], [2.656, 7.171, 23.521], [2.982, 1.926, 21.707], [5.074, 7.534, 17.406], [8.232, 8.925, 21.708], [5.065, 8.883, 19.182], [2.657, 3.674, 23.522], [1.533, 7.068, 18.829], [9.346, 0.175, 21.995], [4.647, 0.274, 19.792], [5.439, 2.088, 19.303], [7.224, 1.656, 18.468], [4.096, 0.175, 21.996], [5.464, 0.179, 23.469], [0.262, 5.429, 21.514], [8.233, 1.926, 21.707], [5.464, 7.178, 23.472], [0.603, 8.867, 19.476], [0.261, 8.928, 21.512], [3.756, 9.443, 13.129], [8.33, 0.38, 16.096], [6.761, 5.424, 23.098], [5.511, 8.928, 21.514], [4.378, 7.148, 19.903], [8.029, 7.72, 16.009], [7.907, 3.674, 23.521], [0.598, 1.725, 19.391], [1.249, 4.935, 12.326], [9.61, 5.963, 14.905], [7.874, 4.714, 14.594], [6.856, 9.269, 18.294], [4.166, 3.595, 19.865], [3.371, 1.534, 12.91], [6.238, 8.581, 16.201], [10.017, 3.324, 14.211], [1.849, 1.4, 17.581], [6.299, 8.692, 13.934], [2.863, 8.594, 15.805], [0.098, 1.519, 15.68], [4.394, 2.102, 17.532], [8.057, 5.627, 12.611], [6.332, 1.772, 15.458], [1.142, 5.027, 14.755], [1.342, 6.405, 16.28], [8.586, 7.858, 13.754], [4.417, 3.003, 14.59], [5.039, 5.309, 19.31]]}, "structure_after_r2SCAN": {"cell_angstrom": [10.5, 10.5, 29.0], "elements": "O Si Si O O Si Si O O Si O O Si O O O O O Si O O O O O O O O O Si O O Si O O O Si Si O O O Si O O O Si O O Si O O Si Si Si O Si O O O O Si O O Si Si Si O Si Si O O O O O O Hf O Hf Hf O O O O Hf Hf O Hf O O O O O O Hf Hf O O Hf Hf O O Hf O O Hf Hf O O O O Hf Hf O O Hf O O Hf O O O O O Hf O O Hf O Hf O Hf O O O O Hf O O O Hf O O O O Hf O O Sc O O Nd Sc O O O O Nd O O Nd Sc O Nd O Sc", "tags": "01110100000101101000111101010101000000001111011110100011100101011101100111221122212122111222121122112212222111121121112212121211122222121122112111111111111111111111", "positions_angstrom": [[0.079, 10.281, 7.83], [4.321, 4.473, 13.996], [7.411, 5.752, 11.05], [1.02, 3.639, 9.969], [1.404, 2.57, 7.627], [6.807, 3.063, 9.27], [5.028, 10.358, 7.195], [2.867, 2.865, 5.516], [10.083, 4.404, 7.85], [9.795, 4.608, 6.239], [2.537, 8.238, 8.599], [9.17, 1.068, 12.862], [1.362, 2.436, 6.005], [0.87, 10.196, 12.439], [3.931, 1.099, 10.684], [9.0, 10.304, 5.671], [8.446, 6.865, 10.382], [5.268, 10.115, 8.774], [1.043, 3.939, 8.426], [8.203, 4.44, 5.887], [8.475, 9.203, 9.166], [5.911, 6.352, 11.052], [9.445, 3.364, 11.535], [8.953, 9.214, 11.754], [4.459, 1.349, 6.891], [7.358, 2.96, 13.332], [0.972, 0.906, 5.615], [5.44, 0.655, 13.434], [0.024, 10.211, 6.193], [1.388, 6.426, 10.225], [4.045, 9.175, 6.662], [5.25, 0.38, 10.236], [6.815, 3.069, 7.671], [0.403, 8.743, 5.672], [2.076, 5.134, 8.032], [9.358, 0.05, 8.883], [3.682, 5.298, 8.253], [0.218, 3.483, 5.478], [10.279, 6.094, 5.789], [7.656, 1.917, 5.552], [4.487, 5.605, 11.28], [1.074, 7.379, 12.815], [4.515, 4.361, 12.296], [1.272, 2.39, 12.308], [0.621, 7.326, 6.412], [4.087, 5.12, 9.785], [1.305, 3.47, 15.851], [5.232, 9.641, 12.917], [5.765, 9.758, 11.312], [2.228, 7.192, 6.201], [9.094, 8.335, 10.358], [4.264, 2.882, 6.362], [7.805, 0.562, 6.416], [8.265, 0.832, 7.962], [8.876, 2.69, 12.925], [6.368, 1.744, 9.978], [7.261, 4.382, 10.022], [6.435, 10.212, 6.412], [4.238, 3.925, 7.62], [1.749, 6.361, 11.814], [4.31, 6.599, 7.5], [0.206, 8.576, 10.183], [3.308, 7.849, 7.21], [0.577, 3.539, 11.511], [1.164, 7.676, 9.251], [9.831, 0.7, 10.286], [7.058, 3.302, 6.1], [9.964, 0.096, 11.833], [3.349, 6.611, 11.801], [5.545, 3.432, 5.483], [0.199, 7.421, 7.996], [5.698, 5.13, 14.543], [4.92, 10.246, 16.151], [9.25, 5.339, 17.574], [3.797, 3.594, 21.744], [-0.084, 3.597, 23.218], [8.197, 10.425, 17.768], [2.755, 7.097, 17.137], [5.213, 5.349, 21.261], [2.683, 5.344, 21.456], [2.357, 0.093, 23.267], [2.936, 9.016, 18.085], [6.461, 1.844, 22.844], [-0.043, 5.386, 19.18], [7.934, 5.345, 21.456], [6.462, 8.843, 22.845], [3.406, 5.16, 17.507], [1.297, 0.001, 19.591], [-0.188, 8.615, 14.829], [7.606, 7.093, 23.268], [5.166, 3.597, 23.216], [5.21, 1.847, 21.259], [2.536, 3.323, 17.383], [1.212, 8.842, 22.846], [6.31, 3.978, 18.748], [1.194, 3.622, 18.844], [1.212, 5.343, 22.847], [3.799, 7.095, 21.746], [1.964, 0.401, 14.882], [9.466, 7.128, 19.69], [1.212, 1.844, 22.844], [-0.084, 0.097, 23.218], [2.935, 5.25, 14.294], [9.049, 3.594, 21.744], [9.048, 7.096, 21.745], [-0.085, 7.099, 23.22], [-0.039, 1.848, 21.261], [9.248, 3.652, 19.646], [9.255, 0.086, 19.584], [1.641, 8.968, 13.963], [8.066, 3.461, 17.949], [2.684, 8.843, 21.456], [9.48, 1.843, 17.627], [9.721, 7.15, 16.397], [7.607, 0.093, 23.267], [9.815, 8.975, 17.529], [3.018, 10.465, 16.629], [7.558, 3.478, 16.061], [2.357, 7.091, 23.269], [2.683, 1.846, 21.455], [4.844, 7.469, 17.219], [7.934, 8.845, 21.456], [4.839, 8.805, 18.971], [2.358, 3.594, 23.27], [1.259, 6.983, 18.621], [9.048, 0.095, 21.743], [4.396, 0.199, 19.537], [5.196, 2.012, 19.074], [6.959, 1.572, 18.193], [3.797, 0.095, 21.744], [5.165, 0.099, 23.217], [-0.037, 5.349, 21.262], [7.934, 1.846, 21.454], [5.165, 7.098, 23.22], [0.354, 8.796, 19.257], [-0.038, 8.848, 21.26], [3.6, 9.411, 13.011], [8.09, 0.35, 15.845], [6.462, 5.343, 22.846], [5.212, 8.848, 21.262], [4.081, 7.066, 19.653], [7.811, 7.659, 15.861], [7.608, 3.593, 23.269], [0.33, 1.648, 19.171], [1.047, 4.94, 12.254], [9.394, 5.948, 14.749], [7.654, 4.675, 14.474], [6.635, 9.202, 18.081], [3.88, 3.506, 19.591], [3.202, 1.385, 12.849], [6.006, 8.506, 16.01], [9.767, 3.327, 14.13], [1.603, 1.342, 17.409], [6.136, 8.606, 13.801], [2.67, 8.548, 15.655], [-0.064, 1.52, 15.508], [4.151, 2.003, 17.3], [7.921, 5.644, 12.543], [6.102, 1.71, 15.341], [0.92, 4.977, 14.614], [1.112, 6.384, 16.085], [8.414, 7.816, 13.653], [4.185, 2.909, 14.441], [4.791, 5.236, 19.081]]}, "notes_on_the_results": {"known_limit": "Where our DFT code holds a lanthanide's 4f shell in the core, it uses pslibrary's PAW files with an added f projector. That projector was set by agreement with VASP, so a repeat in VASP isn't wholly independent. "}, "run_times": ["melt and quench of 2 cells with the learned potential PET-MAD, 64 runs (164 atoms): 2,202 to 6,378 s each on 4 vCPUs (AMD EPYC, Intel Xeon).", "r²SCAN relaxation in our DFT code, 128 runs (164 atoms): 132 to 704 s each on 16 vCPUs (AMD EPYC, Intel Xeon).", "HSE06 single point in our DFT code, 4 runs (164 atoms): 435 to 778 s each on 16 vCPUs (AMD EPYC)."]}